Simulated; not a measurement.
{"material": "Au(001) on PdCoO₂(01−12) (delafossite structure)", "family": "metal films on metallic oxides", "design": {"metal": "Au(001)", "substrate": "PdCoO2(01-12)"}, "interface": "Au(001) on PdCoO₂(01−12) (delafossite structure)", "metal_structure": "fcc", "model": "A clean film on a clean face, at 0 K. It is strained to a common cell with at least six of its atoms to a layer, and never to a smaller one or a multiple of that, even where the two lattices match, so it usually meets the face at many different sites. The work of adhesion is the work to part them, or twice the metal's surface energy if that is less. The contact angle follows from it by the Young–Dupré equation.", "method": "r²SCAN+rVV10 with PAW at 450 eV, in the DFT code. The learned potential PET-MAD searched for the face's reconstruction and the film's placing, and DFT relaxed the lowest that it found, with the ceramic's lower half held and the film's outer layers rigid. There is no dipole correction. Each material's crystal and surface energy, and an insulator's band edges, were calculated once beforehand, and aren't among this design's timed runs.", "check_against_measurements": {"summary": "No measurement of wetting was found for these crystals, so the values are unchecked. On insulating oxides and halides, the same method's changes were 0.73 J/m² off, against 0.84 for predicting none.", "properties": {}}, "known_limit": "There is no Hubbard U, and no spin unless the metal is a magnet, so the oxide's metal ions at the cut face may be poorly described.", "work_of_adhesion_J_per_m2": 1.56, "work_to_part_J_per_m2": 1.56, "work_to_part_before_sides_relax_J_per_m2": 1.73, "work_to_part_by_PET_MAD_J_per_m2": 1.02, "given_back_as_sides_relax_J_per_m2": {"film": 0.08, "ceramic": 0.09}, "contact_angle_degrees": 83, "metal_surface_energy_J_per_m2": 1.39, "ceramic_surface_energy_mean_of_both_faces_J_per_m2": 1.72, "first_layer_above_highest_ceramic_atom_angstrom": 1.95, "first_layer_to_nearest_ceramic_atom": {"Au–O": {"least_angstrom": 2.28, "mean_angstrom": 2.74, "film_atoms": 10, "film_atoms_near_the_least": 4, "near_means_within_angstrom": 0.35}, "Au–Co": {"least_angstrom": 2.59, "mean_angstrom": 3.14, "film_atoms": 10, "film_atoms_near_the_least": 5, "near_means_within_angstrom": 0.35}, "Au–Pd": {"least_angstrom": 2.68, "mean_angstrom": 3.17, "film_atoms": 10, "film_atoms_near_the_least": 5, "near_means_within_angstrom": 0.35}}, "in_the_top_angstrom_of_a_cell_of_the_bare_face": "2 O, 1 Co and 1 Pd", "area_angstrom2": 86.2, "film_principal_strains": [0.0565, -0.0295], "angle_as_laid_between_film_shortest_in_plane_bond_and_face_shortest_repeat_degrees": 39.2, "k_mesh": [4, 2, 1], "crystals": ["PdCoO₂ is indexed in R-3m, with a = 2.814 Å, c = 17.721 Å, as DFT relaxed it. It started from the Materials Project's entry mp-18919, which PET-MAD relaxed first."], "structure_relaxed_by_PET_MAD": {"cell_angstrom": [[2.814, 6.126, 0.0], [-11.255, 6.126, 0.0], [0.0, 0.0, 27.28]], "elements": ["O", "O", "O", "O", "O", "Co", "Co", "Co", "Co", "Co", "Pd", "Pd", "Pd", "Pd", "Pd", "O", "O", "O", "O", "O", "O", "O", "O", "O", "O", "Co", "Co", "Co", "Co", "Co", "Pd", "Pd", "Pd", "Pd", "Pd", "O", "O", "O", "O", "O", "O", "O", "O", "O", "O", "Co", "Co", "Co", "Co", "Co", "Pd", "Pd", "Pd", "Pd", "Pd", "O", "O", "O", "O", "O", "O", "O", "O", "O", "O", "Co", "Co", "Co", "Co", "Co", "Pd", "Pd", "Pd", "Pd", "Pd", "O", "O", "O", "O", "O", "Au", "Au", "Au", "Au", "Au", "Au", "Au", "Au", "Au", "Au", "Au", "Au", "Au", "Au", "Au", "Au", "Au", "Au", "Au", "Au", "Au", "Au", "Au", "Au", "Au", "Au", "Au", "Au", "Au", "Au", "Au", "Au", "Au", "Au", "Au", "Au", "Au", "Au", "Au", "Au"], "positions_angstrom": [[-8.441, 9.313, 5.5], [-5.628, 9.313, 5.5], [-5.628, 3.186, 5.5], [-0.0, 3.186, 5.5], [-2.814, 3.186, 5.5], [-7.035, 10.366, 6.032], [-7.035, 4.24, 6.032], [-4.221, 4.24, 6.032], [1.406, 4.24, 6.032], [-1.407, 4.24, 6.032], [-8.442, 7.431, 6.061], [-5.628, 7.431, 6.061], [-2.814, 7.431, 6.061], [-0.001, 1.305, 6.061], [-0.001, 7.431, 6.061], [-8.441, 11.585, 6.496], [-8.441, 5.458, 6.496], [-5.628, 5.458, 6.496], [-0.0, 5.458, 6.496], [-2.814, 5.458, 6.496], [-7.034, 9.984, 7.834], [-7.034, 3.857, 7.834], [-4.221, 3.857, 7.834], [1.407, 3.857, 7.834], [-1.407, 3.857, 7.834], [-8.441, 11.128, 8.335], [-8.441, 5.002, 8.335], [-5.628, 5.002, 8.335], [-0.0, 5.002, 8.335], [-2.814, 5.002, 8.335], [-7.035, 8.062, 8.358], [-4.221, 8.062, 8.358], [-1.407, 8.062, 8.358], [-9.848, 8.062, 8.358], [-1.407, 1.936, 8.358], [-7.034, 6.143, 8.875], [-4.221, 6.143, 8.875], [-1.407, 6.143, 8.875], [-9.848, 6.143, 8.875], [1.407, 6.143, 8.875], [-8.439, 10.65, 10.174], [-5.622, 10.646, 10.174], [-5.622, 4.527, 10.178], [-0.001, 4.528, 10.174], [-2.813, 4.534, 10.177], [-9.846, 5.655, 10.705], [-7.031, 5.655, 10.716], [-4.221, 5.665, 10.72], [1.405, 5.665, 10.716], [-1.402, 5.669, 10.715], [-8.425, 8.724, 10.695], [-5.624, 8.722, 10.725], [-2.811, 8.731, 10.716], [-0.003, 2.598, 10.686], [-2.816, 2.604, 10.693], [-8.434, 6.795, 11.222], [-5.631, 6.799, 11.268], [-2.809, 6.805, 11.245], [-0.001, 0.671, 11.228], [0.004, 6.811, 11.223], [-7.027, 11.315, 12.54], [-7.046, 5.18, 12.557], [-4.213, 5.197, 12.558], [1.409, 5.204, 12.565], [-1.391, 5.207, 12.559], [-8.451, 6.374, 13.05], [-5.637, 6.318, 13.114], [-2.812, 6.361, 13.075], [0.022, 0.238, 13.068], [0.012, 6.366, 13.105], [-7.043, 9.39, 13.122], [-4.218, 9.37, 13.098], [-4.201, 3.267, 13.078], [1.405, 3.251, 12.984], [-1.376, 3.267, 13.036], [-7.049, 7.447, 13.626], [-4.228, 7.433, 13.618], [-1.404, 7.462, 13.591], [-9.84, 7.482, 13.516], [-1.377, 1.35, 13.569], [-3.184, 10.74, 15.349], [-5.56, 9.167, 15.591], [-7.896, 6.828, 15.674], [-7.462, 11.238, 15.457], [-9.546, 9.372, 15.659], [-9.051, 13.623, 15.726], [-11.24, 11.64, 15.567], [-13.539, 10.049, 15.506], [-12.919, 14.402, 15.732], [-3.817, 6.359, 15.641], [-4.21, 4.27, 17.636], [-3.662, 8.579, 17.652], [-5.848, 6.72, 17.62], [-5.305, 11.02, 17.675], [-7.537, 9.096, 17.643], [-9.846, 7.254, 17.643], [-9.275, 11.521, 17.692], [-11.556, 9.684, 17.676], [-10.977, 14.016, 17.713], [-13.18, 12.182, 17.66], [-3.353, 10.673, 19.73], [-5.604, 8.835, 19.73], [-7.855, 6.997, 19.73], [-7.292, 11.286, 19.73], [-9.543, 9.448, 19.73], [-8.981, 13.736, 19.73], [-11.232, 11.898, 19.73], [-13.482, 10.06, 19.73], [-12.92, 14.349, 19.73], [-3.916, 6.384, 19.73], [-4.197, 4.24, 21.78], [-3.634, 8.529, 21.78], [-5.886, 6.691, 21.78], [-5.323, 10.979, 21.78], [-7.574, 9.141, 21.78], [-9.825, 7.304, 21.78], [-9.262, 11.592, 21.78], [-11.513, 9.754, 21.78], [-10.95, 14.042, 21.78], [-13.201, 12.204, 21.78]]}, "structure_relaxed_by_DFT": {"cell_angstrom": [[2.814, 6.126, 0.0], [-11.255, 6.126, 0.0], [0.0, 0.0, 27.28]], "elements": ["O", "O", "O", "O", "O", "Co", "Co", "Co", "Co", "Co", "Pd", "Pd", "Pd", "Pd", "Pd", "O", "O", "O", "O", "O", "O", "O", "O", "O", "O", "Co", "Co", "Co", "Co", "Co", "Pd", "Pd", "Pd", "Pd", "Pd", "O", "O", "O", "O", "O", "O", "O", "O", "O", "O", "Co", "Co", "Co", "Co", "Co", "Pd", "Pd", "Pd", "Pd", "Pd", "O", "O", "O", "O", "O", "O", "O", "O", "O", "O", "Co", "Co", "Co", "Co", "Co", "Pd", "Pd", "Pd", "Pd", "Pd", "O", "O", "O", "O", "O", "Au", "Au", "Au", "Au", "Au", "Au", "Au", "Au", "Au", "Au", "Au", "Au", "Au", "Au", "Au", "Au", "Au", "Au", "Au", "Au", "Au", "Au", "Au", "Au", "Au", "Au", "Au", "Au", "Au", "Au", "Au", "Au", "Au", "Au", "Au", "Au", "Au", "Au", "Au", "Au"], "positions_angstrom": [[-8.441, 9.313, 5.5], [-5.628, 9.313, 5.5], [-5.628, 3.186, 5.5], [-0.0, 3.186, 5.5], [-2.814, 3.186, 5.5], [-7.035, 10.366, 6.032], [-7.035, 4.24, 6.032], [-4.221, 4.24, 6.032], [1.406, 4.24, 6.032], [-1.407, 4.24, 6.032], [-8.442, 7.431, 6.061], [-5.628, 7.431, 6.061], [-2.814, 7.431, 6.061], [-0.001, 1.305, 6.061], [-0.001, 7.431, 6.061], [-8.441, 11.585, 6.496], [-8.441, 5.458, 6.496], [-5.628, 5.458, 6.496], [-0.0, 5.458, 6.496], [-2.814, 5.458, 6.496], [-7.034, 9.984, 7.834], [-7.034, 3.857, 7.834], [-4.221, 3.857, 7.834], [1.407, 3.857, 7.834], [-1.407, 3.857, 7.834], [-8.441, 11.128, 8.335], [-8.441, 5.002, 8.335], [-5.628, 5.002, 8.335], [-0.0, 5.002, 8.335], [-2.814, 5.002, 8.335], [-7.035, 8.062, 8.358], [-4.221, 8.062, 8.358], [-1.407, 8.062, 8.358], [-9.848, 8.062, 8.358], [-1.407, 1.936, 8.358], [-7.034, 6.143, 8.875], [-4.221, 6.143, 8.875], [-1.407, 6.143, 8.875], [-9.848, 6.143, 8.875], [1.407, 6.143, 8.875], [-8.441, 10.64, 10.169], [-5.625, 10.637, 10.17], [-5.625, 4.518, 10.175], [-0.003, 4.52, 10.171], [-2.816, 4.524, 10.173], [-9.848, 5.649, 10.694], [-7.033, 5.65, 10.706], [-4.223, 5.66, 10.71], [1.404, 5.659, 10.706], [-1.404, 5.663, 10.707], [-8.427, 8.716, 10.688], [-5.629, 8.715, 10.715], [-2.817, 8.723, 10.708], [-0.005, 2.591, 10.679], [-2.819, 2.595, 10.687], [-8.437, 6.789, 11.206], [-5.634, 6.796, 11.252], [-2.814, 6.799, 11.23], [-0.002, 0.666, 11.209], [0.002, 6.805, 11.216], [-7.031, 11.298, 12.515], [-7.051, 5.166, 12.533], [-4.221, 5.182, 12.534], [1.408, 5.187, 12.538], [-1.398, 5.191, 12.534], [-8.458, 6.36, 13.023], [-5.641, 6.307, 13.086], [-2.819, 6.348, 13.047], [0.019, 0.224, 13.032], [0.008, 6.345, 13.077], [-7.048, 9.367, 13.075], [-4.229, 9.352, 13.05], [-4.208, 3.245, 13.019], [1.401, 3.229, 12.944], [-1.388, 3.248, 12.988], [-7.057, 7.434, 13.585], [-4.23, 7.424, 13.58], [-1.413, 7.45, 13.546], [-9.845, 7.466, 13.472], [-1.379, 1.339, 13.522], [-3.162, 10.731, 15.288], [-5.571, 9.211, 15.507], [-7.888, 6.764, 15.62], [-7.46, 11.273, 15.402], [-9.539, 9.431, 15.602], [-9.047, 13.653, 15.669], [-11.24, 11.712, 15.558], [-13.519, 10.078, 15.454], [-12.905, 14.406, 15.676], [-3.814, 6.351, 15.604], [-4.218, 4.262, 17.555], [-3.681, 8.579, 17.542], [-5.846, 6.721, 17.52], [-5.318, 11.008, 17.607], [-7.54, 9.073, 17.535], [-9.84, 7.274, 17.551], [-9.26, 11.528, 17.613], [-11.554, 9.69, 17.578], [-10.977, 14.018, 17.62], [-13.181, 12.178, 17.59], [-3.359, 10.659, 19.58], [-5.61, 8.821, 19.58], [-7.861, 6.983, 19.58], [-7.298, 11.272, 19.58], [-9.549, 9.434, 19.58], [-8.986, 13.722, 19.58], [-11.237, 11.884, 19.58], [-13.488, 10.046, 19.58], [-12.925, 14.335, 19.58], [-3.921, 6.371, 19.58], [-4.203, 4.226, 21.63], [-3.64, 8.515, 21.63], [-5.891, 6.677, 21.63], [-5.328, 10.966, 21.63], [-7.579, 9.128, 21.63], [-9.83, 7.29, 21.63], [-9.267, 11.578, 21.63], [-11.518, 9.74, 21.63], [-10.956, 14.029, 21.63], [-13.207, 12.191, 21.63]]}, "run_times": ["search of a film's placings with PET-MAD (120 atoms): 51 s on 16 vCPUs (Intel Xeon).", "r²SCAN+rVV10 relaxation of a slab, 5 runs (40 to 120 atoms): 53 to 266 s each on 16 vCPUs (AMD EPYC, Intel Xeon)."]}